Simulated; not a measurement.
{"formula": "La8NiRh2C", "space_group": "P2/m", "property": "plasma frequency and Fermi velocity", "method": {"name": "r²SCAN", "program": "The DFT code and BoltzTraP2 26.3.1", "known_error": "In our tests on 28 metals, its plasma frequencies missed the measured ones by 13% in the median and were mostly too high, most of all in the magnets Fe and FeSn, at 1.7 and 2.6 times the measured."}, "notes": ["BoltzTraP2 interpolated the bands from 3350 irreducible k-points. The sums over the Fermi surface are at 300 K, without spin–orbit coupling. The plasma frequency is Drude's, unscreened. All electrons are taken to have one mean free path λ, which isn't calculated. Correlations that make electrons heavier are left out."], "values": {"plasma_frequency_eV": 1.71, "rms_fermi_velocity_1e5_m_per_s": 1.74, "resistivity_times_mean_free_path_1e-16_ohm_m2": 32.4, "lowest_plasma_frequency_eV": 1.45, "highest_plasma_frequency_eV": 2.0, "resistivity_times_mean_free_path_along_best_axis_1e-16_ohm_m2": 24.4, "resistivity_times_mean_free_path_along_worst_axis_1e-16_ohm_m2": 43.1}, "structure": {"cell": {"a": 6.624, "b": 8.352, "c": 6.696, "beta": 91.41}, "sites": [["La", "2m", 0.2768, 0, 0.325], ["La", "2n", 0.2661, 0.5, 0.3051], ["La", "4o", 0.2136, 0.2704, 0.8332], ["Ni", "1a", 0, 0, 0], ["Rh", "2l", 0.5, 0.251, 0.5], ["C", "1b", 0, 0.5, 0]], "relaxed_in": "r²SCAN", "starting_structure": "a calculated one from the Alexandria database"}, "ground_state": {"method": "r²SCAN", "program": "dft", "energy_above_hull_meV_per_atom": 86, "magnetic_order": "none"}, "notes_on_the_results": {"notes": ["The plasma frequency is 2.00 eV at 14° from a, 1.63 at 14° from the normal to the ab plane and 1.45 along b, with a root mean square of 1.71. On their own k-mesh, these sums have 1.13 states per eV and atom at the Fermi level.", "The resistivity times λ is 24.4 × 10⁻¹⁶ Ω m² at 18° from a, 35.4 at 18° from the normal to the ab plane and 43.1 along b, with a harmonic mean of 32.4."]}, "run_times": {"this_property": ["r²SCAN single point with band energies, 11 runs (12 atoms, 120 k-points): from 18 s (bands at 65 k-points) to 2.0 min (bands at 1,188 k-points) on 16 vCPUs, summing to 9.8 min.", "BoltzTraP2, band interpolation and Boltzmann transport, 4 runs (12 atoms, 8 bands): from 2 s (65 irreducible k-points) to 9 s (1,188 irreducible k-points) on 4 vCPUs (AMD EPYC), summing to 19 s.", "BoltzTraP2, band interpolation and Boltzmann transport (12 atoms, 8 bands, 3,350 irreducible k-points): 31 s on 32 vCPUs (AMD EPYC).", "Together these used 2.9 vCPU-hours."]}}